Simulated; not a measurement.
{"material": "amorphous Sr₂Y₂O₅ on 4H-SiC", "family": "amorphous insulators on GaN and silicon carbide", "design": {"channel": "4H-SiC", "host": "Y", "guest": "Sr", "share": 0.5, "nitrogen": 0}, "what": "one periodic stack of amorphous Sr₂Y₂O₅ and 4H-SiC(0001), with two interfaces", "formula": "Sr20Y20C120H24O62Si120", "method": "Quenched from the melt with the learned potential PET-MAD, and partly relaxed in r²SCAN with the channel's inner planes held. The barriers use this stack's line-up, HSE06 edges for the channel, and dielectric-dependent PBE0 edges for the vibrating glass. The channel is two mirrored halves, whose backs are capped with hydrogen and face each other across a gap.", "check_against_measurements": {"summary": "Barriers for holes were compared with 18 photoemission values from three groups, mostly of simple oxides on GaN. A change of insulator within one group's values was 0.63 eV off, against 1.03 eV for predicting no change, but among the metal oxides alone it was hardly better than predicting no change. Barriers for electrons failed the same check (1.6 eV off, no better than no change), and oxynitrides, the interface's own dipole and the other properties are unchecked.", "properties": {"barrier for holes": {"bar": "missed, with an error in a change of 0.63 eV, where 0.5 was allowed and predicting no change gives 1.03", "least_change_taken_as_resolved": "0.65 eV"}}, "failed": {"barrier for electrons": "an error in a change of 1.63 eV, against a bar of 0.50 and 1.60 for predicting no change"}}, "known_limit": "Against 12 measured cases on GaN and SiC, ten of this method's conduction edges were within about 0.8 eV, as often high as low. MgO's was about 3 eV too low, and that of an oxide of Al and Ti 1.5 eV too high. So a change in the barrier for electrons between insulators was no better than predicting none.", "caveats": ["By our own rule, a cell is partly crystallised if its cations' strongest Bragg peak is over half a perfect crystal's. Glassy ones have 0.15 to 0.4 of it, and some lie between.", "The hybrid's gaps of these glasses can miss those of real films by about 2 eV either way. Silica's is 9.9 eV against a measured 8.9 (Afanas'ev and Stesmans, 2000), and MgO's barriers on GaN are 2.3 eV for holes and 0.1 for electrons, against a measured 1.2 and 2.8 (Supardan and colleagues, 2019)."], "quench_ps": 13.8, "partly_crystallised": false, "strongest_bragg_peak_of_the_cations": 0.367, "barriers_ev": {"electrons": -0.217, "holes": 2.187}, "r2scan_gap_at_one_k_point_ev": 1.79, "largest_force_left_ev_angstrom": 0.057, "structure_from_learned_potential": {"lattice_angstrom": [[9.228, 5.328, 0.0], [-9.228, 5.328, 0.0], [0.0, 0.0, 48.749]], "sites_fractional": [["Si", 0.0028, 0.4995, 0.564], ["Si", 0.1692, 0.8343, 0.5632], ["Si", 0.0015, 0.0038, 0.5634], ["Si", 0.1698, 0.3354, 0.5627], ["Si", 0.3383, 0.6665, 0.5641], ["Si", 0.3321, 0.166, 0.563], ["Si", 0.5058, 0.505, 0.5628], ["Si", 0.6686, 0.8371, 0.5622], ["Si", 0.5011, 0.0018, 0.5627], ["Si", 0.6677, 0.3342, 0.5546], ["Si", 0.8345, 0.6708, 0.5628], ["Si", 0.8397, 0.1711, 0.5624], ["C", 0.1685, 0.6666, 0.5506], ["C", 0.3348, 0.0012, 0.5497], ["C", 0.1682, 0.168, 0.5495], ["C", 0.3376, 0.5008, 0.5496], ["C", 0.5014, 0.836, 0.5496], ["C", 0.5001, 0.3341, 0.5494], ["C", 0.6696, 0.6702, 0.5491], ["C", 0.8356, 0.0032, 0.5493], ["C", 0.6694, 0.1676, 0.5491], ["C", 0.8359, 0.5027, 0.55], ["C", 0.0021, 0.8352, 0.55], ["C", 0.0034, 0.3363, 0.5492], ["Si", 0.1673, 0.6665, 0.5114], ["Si", 0.3328, 0.9994, 0.5109], ["Si", 0.1664, 0.1665, 0.5109], ["Si", 0.334, 0.5005, 0.511], ["Si", 0.4996, 0.8333, 0.5109], ["Si", 0.4989, 0.3334, 0.5099], ["Si", 0.6671, 0.6678, 0.5106], ["Si", 0.8341, 0.0006, 0.5108], ["Si", 0.667, 0.1658, 0.5098], ["Si", 0.8348, 0.5014, 0.5101], ["Si", 0.0004, 0.8341, 0.5111], ["Si", 0.0013, 0.3341, 0.5107], ["C", 0.1667, 0.5, 0.4977], ["C", 0.3333, 0.8333, 0.4977], ["C", 0.1667, 1.0, 0.4977], ["C", 0.3333, 0.3333, 0.4977], ["C", 0.5, 0.6667, 0.4977], ["C", 0.5, 0.1667, 0.4977], ["C", 0.6667, 0.5, 0.4977], ["C", 0.8333, 0.8333, 0.4977], ["C", 0.6667, 1.0, 0.4977], ["C", 0.8333, 0.3333, 0.4977], ["C", 0.0, 0.6667, 0.4977], ["C", 0.0, 0.1667, 0.4977], ["Si", 0.1667, 0.5, 0.4589], ["Si", 0.3333, 0.8333, 0.4589], ["Si", 0.1667, 1.0, 0.4589], ["Si", 0.3333, 0.3333, 0.4589], ["Si", 0.5, 0.6667, 0.4589], ["Si", 0.5, 0.1667, 0.4589], ["Si", 0.6667, 0.5, 0.4589], ["Si", 0.8333, 0.8333, 0.4589], ["Si", 0.6667, 1.0, 0.4589], ["Si", 0.8333, 0.3333, 0.4589], ["Si", 0.0, 0.6667, 0.4589], ["Si", 0.0, 0.1667, 0.4589], ["C", 0.1667, 0.6667, 0.4459], ["C", 0.3333, 0.0, 0.4459], ["C", 0.1667, 0.1667, 0.4459], ["C", 0.3333, 0.5, 0.4459], ["C", 0.5, 0.8333, 0.4459], ["C", 0.5, 0.3333, 0.4459], ["C", 0.6667, 0.6667, 0.4459], ["C", 0.8333, 0.0, 0.4459], ["C", 0.6667, 0.1667, 0.4459], ["C", 0.8333, 0.5, 0.4459], ["C", 0.0, 0.8333, 0.4459], ["C", 0.0, 0.3333, 0.4459], ["Si", 0.1667, 0.6667, 0.4072], ["Si", 0.3333, 0.0, 0.4072], ["Si", 0.1667, 0.1667, 0.4072], ["Si", 0.3333, 0.5, 0.4072], ["Si", 0.5, 0.8333, 0.4072], ["Si", 0.5, 0.3333, 0.4072], ["Si", 0.6667, 0.6667, 0.4072], ["Si", 0.8333, 0.0, 0.4072], ["Si", 0.6667, 0.1667, 0.4072], ["Si", 0.8333, 0.5, 0.4072], ["Si", 0.0, 0.8333, 0.4072], ["Si", 0.0, 0.3333, 0.4072], ["C", 1.0, 0.5, 0.3944], ["C", 0.1667, 0.8333, 0.3944], ["C", 0.0, 0.0, 0.3944], ["C", 0.1667, 0.3333, 0.3944], ["C", 0.3333, 0.6667, 0.3944], ["C", 0.3333, 0.1667, 0.3944], ["C", 0.5, 0.5, 0.3944], ["C", 0.6667, 0.8333, 0.3944], ["C", 0.5, 1.0, 0.3944], ["C", 0.6667, 0.3333, 0.3944], ["C", 0.8333, 0.6667, 0.3944], ["C", 0.8333, 0.1667, 0.3944], ["Si", 1.0, 0.5, 0.3556], ["Si", 0.1667, 0.8333, 0.3556], ["Si", 0.0, 0.0, 0.3556], ["Si", 0.1667, 0.3333, 0.3556], ["Si", 0.3333, 0.6667, 0.3556], ["Si", 0.3333, 0.1667, 0.3556], ["Si", 0.5, 0.5, 0.3556], ["Si", 0.6667, 0.8333, 0.3556], ["Si", 0.5, 1.0, 0.3556], ["Si", 0.6667, 0.3333, 0.3556], ["Si", 0.8333, 0.6667, 0.3556], ["Si", 0.8333, 0.1667, 0.3556], ["C", 0.1667, 0.6667, 0.3426], ["C", 0.3333, 0.0, 0.3426], ["C", 0.1667, 0.1667, 0.3426], ["C", 0.3333, 0.5, 0.3426], ["C", 0.5, 0.8333, 0.3426], ["C", 0.5, 0.3333, 0.3426], ["C", 0.6667, 0.6667, 0.3426], ["C", 0.8333, 0.0, 0.3426], ["C", 0.6667, 0.1667, 0.3426], ["C", 0.8333, 0.5, 0.3426], ["C", 0.0, 0.8333, 0.3426], ["C", 0.0, 0.3333, 0.3426], ["H", 0.1667, 0.6667, 0.3207], ["H", 0.3333, 0.0, 0.3207], ["H", 0.1667, 0.1667, 0.3207], ["H", 0.3333, 0.5, 0.3207], ["H", 0.5, 0.8333, 0.3207], ["H", 0.5, 0.3333, 0.3207], ["H", 0.6667, 0.6667, 0.3207], ["H", 0.8333, 0.0, 0.3207], ["H", 0.6667, 0.1667, 0.3207], ["H", 0.8333, 0.5, 0.3207], ["H", 0.0, 0.8333, 0.3207], ["H", 0.0, 0.3333, 0.3207], ["Si", 0.0079, 0.5066, 0.9972], ["Si", 0.1607, 0.8401, 0.9999], ["Si", 0.9966, 0.0042, 0.0008], ["Si", 0.1766, 0.3385, 0.999], ["Si", 0.337, 0.6685, 0.9995], ["Si", 0.3312, 0.1672, 0.0103], ["Si", 0.5017, 0.503, 0.9985], ["Si", 0.6672, 0.8391, 0.9992], ["Si", 0.493, 0.998, 0.9989], ["Si", 0.6646, 0.3291, 0.9978], ["Si", 0.8315, 0.669, 0.9976], ["Si", 0.8353, 0.1721, 0.9991], ["C", 0.1692, 0.6738, 0.0118], ["C", 0.3302, 0.9996, 0.0141], ["C", 0.165, 0.1684, 0.0143], ["C", 0.3374, 0.5034, 0.0131], ["C", 0.4994, 0.836, 0.0129], ["C", 0.5007, 0.3349, 0.0127], ["C", 0.667, 0.669, 0.012], ["C", 0.8325, 0.0047, 0.0133], ["C", 0.6636, 0.1653, 0.0121], ["C", 0.8337, 0.5001, 0.0104], ["C", 0.9949, 0.8351, 0.0129], ["C", 0.006, 0.3388, 0.0115], ["Si", 0.1666, 0.6673, 0.0509], ["Si", 0.3329, 0.9984, 0.0529], ["Si", 0.1651, 0.167, 0.053], ["Si", 0.3342, 0.5013, 0.0514], ["Si", 0.5004, 0.8339, 0.0513], ["Si", 0.5017, 0.3351, 0.0523], ["Si", 0.6668, 0.6675, 0.0509], ["Si", 0.8325, 0.0004, 0.0515], ["Si", 0.6667, 0.1663, 0.0509], ["Si", 0.8339, 0.4999, 0.0503], ["Si", 0.998, 0.8325, 0.0514], ["Si", 0.0013, 0.335, 0.0507], ["C", 0.1667, 0.5, 0.0645], ["C", 0.3333, 0.8333, 0.0645], ["C", 0.1667, 1.0, 0.0645], ["C", 0.3333, 0.3333, 0.0645], ["C", 0.5, 0.6667, 0.0645], ["C", 0.5, 0.1667, 0.0645], ["C", 0.6667, 0.5, 0.0645], ["C", 0.8333, 0.8333, 0.0645], ["C", 0.6667, 1.0, 0.0645], ["C", 0.8333, 0.3333, 0.0645], ["C", 0.0, 0.6667, 0.0645], ["C", 0.0, 0.1667, 0.0645], ["Si", 0.1667, 0.5, 0.1033], ["Si", 0.3333, 0.8333, 0.1033], ["Si", 0.1667, 1.0, 0.1033], ["Si", 0.3333, 0.3333, 0.1033], ["Si", 0.5, 0.6667, 0.1033], ["Si", 0.5, 0.1667, 0.1033], ["Si", 0.6667, 0.5, 0.1033], ["Si", 0.8333, 0.8333, 0.1033], ["Si", 0.6667, 1.0, 0.1033], ["Si", 0.8333, 0.3333, 0.1033], ["Si", 0.0, 0.6667, 0.1033], ["Si", 0.0, 0.1667, 0.1033], ["C", 0.1667, 0.6667, 0.1162], ["C", 0.3333, 0.0, 0.1162], ["C", 0.1667, 0.1667, 0.1162], ["C", 0.3333, 0.5, 0.1162], ["C", 0.5, 0.8333, 0.1162], ["C", 0.5, 0.3333, 0.1162], ["C", 0.6667, 0.6667, 0.1162], ["C", 0.8333, 0.0, 0.1162], ["C", 0.6667, 0.1667, 0.1162], ["C", 0.8333, 0.5, 0.1162], ["C", 0.0, 0.8333, 0.1162], ["C", 0.0, 0.3333, 0.1162], ["Si", 0.1667, 0.6667, 0.155], ["Si", 0.3333, 0.0, 0.155], ["Si", 0.1667, 0.1667, 0.155], ["Si", 0.3333, 0.5, 0.155], ["Si", 0.5, 0.8333, 0.155], ["Si", 0.5, 0.3333, 0.155], ["Si", 0.6667, 0.6667, 0.155], ["Si", 0.8333, 0.0, 0.155], ["Si", 0.6667, 0.1667, 0.155], ["Si", 0.8333, 0.5, 0.155], ["Si", 0.0, 0.8333, 0.155], ["Si", 0.0, 0.3333, 0.155], ["C", 1.0, 0.5, 0.1678], ["C", 0.1667, 0.8333, 0.1678], ["C", 0.0, 0.0, 0.1678], ["C", 0.1667, 0.3333, 0.1678], ["C", 0.3333, 0.6667, 0.1678], ["C", 0.3333, 0.1667, 0.1678], ["C", 0.5, 0.5, 0.1678], ["C", 0.6667, 0.8333, 0.1678], ["C", 0.5, 1.0, 0.1678], ["C", 0.6667, 0.3333, 0.1678], ["C", 0.8333, 0.6667, 0.1678], ["C", 0.8333, 0.1667, 0.1678], ["Si", 1.0, 0.5, 0.2066], ["Si", 0.1667, 0.8333, 0.2066], ["Si", 0.0, 0.0, 0.2066], ["Si", 0.1667, 0.3333, 0.2066], ["Si", 0.3333, 0.6667, 0.2066], ["Si", 0.3333, 0.1667, 0.2066], ["Si", 0.5, 0.5, 0.2066], ["Si", 0.6667, 0.8333, 0.2066], ["Si", 0.5, 1.0, 0.2066], ["Si", 0.6667, 0.3333, 0.2066], ["Si", 0.8333, 0.6667, 0.2066], ["Si", 0.8333, 0.1667, 0.2066], ["C", 0.1667, 0.6667, 0.2195], ["C", 0.3333, 0.0, 0.2195], ["C", 0.1667, 0.1667, 0.2195], ["C", 0.3333, 0.5, 0.2195], ["C", 0.5, 0.8333, 0.2195], ["C", 0.5, 0.3333, 0.2195], ["C", 0.6667, 0.6667, 0.2195], ["C", 0.8333, 0.0, 0.2195], ["C", 0.6667, 0.1667, 0.2195], ["C", 0.8333, 0.5, 0.2195], ["C", 0.0, 0.8333, 0.2195], ["C", 0.0, 0.3333, 0.2195], ["H", 0.1667, 0.6667, 0.2415], ["H", 0.3333, 0.0, 0.2415], ["H", 0.1667, 0.1667, 0.2415], ["H", 0.3333, 0.5, 0.2415], ["H", 0.5, 0.8333, 0.2415], ["H", 0.5, 0.3333, 0.2415], ["H", 0.6667, 0.6667, 0.2415], ["H", 0.8333, 0.0, 0.2415], ["H", 0.6667, 0.1667, 0.2415], ["H", 0.8333, 0.5, 0.2415], ["H", 0.0, 0.8333, 0.2415], ["H", 0.0, 0.3333, 0.2415], ["Y", 0.3125, 0.7102, 0.7444], ["O", 0.8106, 0.2065, 0.6506], ["O", 0.6447, 0.3138, 0.8324], ["Sr", 0.0793, 0.0506, 0.8113], ["Y", 0.0073, 0.8501, 0.623], ["Sr", 0.9217, 0.0829, 0.6823], ["Y", 0.4071, 0.8645, 0.87], ["O", 0.1735, 0.8413, 0.597], ["O", 0.5119, 0.8761, 0.7652], ["O", 0.3728, 0.0596, 0.7993], ["O", 0.1587, 0.0976, 0.9145], ["O", 0.9619, 0.6542, 0.7138], ["O", 0.8384, 0.6045, 0.7669], ["O", 0.7887, 0.2153, 0.8977], ["O", 0.3449, 0.2739, 0.7663], ["O", 0.1568, 0.8631, 0.9667], ["Y", 0.3971, 0.1071, 0.7525], ["Sr", 0.057, 0.8528, 0.8711], ["Y", 0.7257, 0.9492, 0.7464], ["O", 0.3409, 0.6624, 0.9662], ["O", 0.9394, 0.0081, 0.7675], ["Sr", 0.5282, 0.6678, 0.9354], ["O", 0.8379, 0.6788, 0.9639], ["Sr", 0.6094, 0.0908, 0.8028], ["O", 0.2886, 0.2909, 0.8352], ["Sr", 0.1451, 0.3327, 0.7541], ["Y", 0.3928, 0.0644, 0.6286], ["O", 0.1491, 0.3158, 0.6643], ["Sr", 0.2447, 0.7195, 0.6319], ["O", 0.9899, 0.4896, 0.5972], ["Y", 0.7962, 0.678, 0.6925], ["O", 0.7012, 0.018, 0.7081], ["O", 0.626, 0.0168, 0.8546], ["O", 0.0189, 0.0611, 0.8588], ["Sr", 0.2098, 0.7921, 0.8019], ["O", 0.5131, 0.2674, 0.6497], ["Y", 0.9654, 0.8208, 0.7472], ["O", 0.6376, 0.2396, 0.7613], ["O", 0.8114, 0.9132, 0.9103], ["Y", 0.227, 0.7433, 0.9414], ["O", 0.5142, 0.5715, 0.6609], ["O", 0.2957, 0.7109, 0.8404], ["Sr", 0.3397, 0.5413, 0.8181], ["O", 0.0045, 0.0247, 0.968], ["Y", 0.8234, 0.4405, 0.7376], ["Sr", 0.4161, 0.3509, 0.6904], ["Sr", 0.346, 0.3579, 0.6276], ["O", 0.205, 0.3282, 0.9669], ["O", 0.839, 0.6705, 0.6494], ["Sr", 0.3983, 0.2434, 0.9459], ["O", 0.8334, 0.6678, 0.5963], ["O", 0.5051, 0.4886, 0.9657], ["O", 0.5141, 0.0195, 0.5959], ["O", 0.9952, 0.9142, 0.7043], ["Sr", 0.7922, 0.5797, 0.8137], ["O", 0.166, 0.3342, 0.5958], ["O", 0.0133, 0.8039, 0.8235], ["O", 0.4969, 0.3052, 0.8975], ["O", 0.3265, 0.5188, 0.7242], ["Y", 0.8272, 0.0465, 0.8768], ["O", 0.9997, 0.004, 0.5966], ["Y", 0.1868, 0.8826, 0.6966], ["O", 0.7147, 0.7582, 0.7292], ["Y", 0.0144, 0.3313, 0.6268], ["Sr", 0.5547, 0.532, 0.7527], ["O", 0.4099, 0.8012, 0.9117], ["O", 0.1882, 0.9224, 0.6517], ["Y", 0.4503, 0.2956, 0.8089], ["Sr", 0.6463, 0.0246, 0.9375], ["Y", 0.2783, 0.1932, 0.8772], ["O", 0.3725, 0.0987, 0.7077], ["O", 0.6442, 0.3156, 0.9648], ["Sr", 0.7933, 0.4434, 0.6314], ["Sr", 0.8322, 0.4796, 0.9357], ["O", 0.275, 0.7282, 0.6985], ["Y", 0.9765, 0.874, 0.937], ["O", 0.3458, 0.033, 0.8686], ["O", 0.9772, 0.3638, 0.7233], ["Y", 0.1313, 0.4845, 0.6909], ["Y", 0.6583, 0.6806, 0.6265], ["O", 0.5238, 0.5067, 0.5957], ["O", 0.6579, 0.4496, 0.7111], ["O", 0.7496, 0.8842, 0.6523], ["Y", 0.6102, 0.2187, 0.8726], ["O", 0.6703, 0.8402, 0.5955], ["O", 0.0403, 0.7271, 0.9139], ["Y", 0.682, 0.01, 0.625], ["O", 0.6664, 0.8482, 0.9663], ["O", 0.0444, 0.5141, 0.6529], ["Sr", 0.6147, 0.164, 0.6859], ["O", 0.0289, 0.5253, 0.9637], ["O", 0.8384, 0.1778, 0.5955], ["Sr", 0.0257, 0.2186, 0.9364], ["O", 0.3391, 0.1732, 0.596], ["O", 0.8378, 0.1816, 0.9661], ["O", 0.2139, 0.5645, 0.7786], ["O", 0.2018, 0.8663, 0.7499], ["O", 0.3477, 0.6631, 0.5967], ["Sr", 0.5297, 0.7865, 0.6844], ["O", 0.4896, 0.9494, 0.6518], ["O", 0.4578, 0.9872, 0.9664], ["O", 0.5537, 0.5316, 0.803]]}, "structure_after_r2scan": {"lattice_angstrom": [[9.228, 5.328, 0.0], [-9.228, 5.328, 0.0], [0.0, 0.0, 48.749]], "sites_fractional": [["Si", 0.0014, 0.4957, 0.5641], ["Si", 0.1666, 0.8319, 0.563], ["Si", 0.0, 0.0015, 0.5638], ["Si", 0.1683, 0.3329, 0.5628], ["Si", 0.3384, 0.6652, 0.5641], ["Si", 0.331, 0.162, 0.5627], ["Si", 0.5025, 0.5001, 0.5623], ["Si", 0.667, 0.832, 0.5619], ["Si", 0.4991, 0.9982, 0.562], ["Si", 0.6659, 0.3316, 0.5541], ["Si", 0.8319, 0.667, 0.5623], ["Si", 0.8357, 0.1665, 0.5623], ["C", 0.1672, 0.6644, 0.5509], ["C", 0.3328, 0.9977, 0.5494], ["C", 0.167, 0.1658, 0.5498], ["C", 0.3354, 0.4985, 0.5496], ["C", 0.501, 0.8334, 0.5494], ["C", 0.4982, 0.3307, 0.549], ["C", 0.6671, 0.6656, 0.5488], ["C", 0.8339, 0.9999, 0.5495], ["C", 0.6674, 0.1652, 0.5489], ["C", 0.8351, 0.4998, 0.5499], ["C", 0.0001, 0.8331, 0.55], ["C", 0.0011, 0.3326, 0.5495], ["Si", 0.1671, 0.6659, 0.5116], ["Si", 0.3323, 0.9986, 0.5108], ["Si", 0.1661, 0.1659, 0.5111], ["Si", 0.3336, 0.5001, 0.5111], ["Si", 0.4994, 0.8327, 0.5109], ["Si", 0.4985, 0.3327, 0.5097], ["Si", 0.6665, 0.667, 0.5105], ["Si", 0.8341, 0.0001, 0.5109], ["Si", 0.6667, 0.1655, 0.5096], ["Si", 0.8345, 0.5007, 0.51], ["Si", 1.0, 0.8339, 0.5111], ["Si", 0.0009, 0.3333, 0.5109], ["C", 0.1667, 0.5, 0.4977], ["C", 0.3333, 0.8333, 0.4977], ["C", 0.1667, 1.0, 0.4977], ["C", 0.3333, 0.3333, 0.4977], ["C", 0.5, 0.6667, 0.4977], ["C", 0.5, 0.1667, 0.4977], ["C", 0.6667, 0.5, 0.4977], ["C", 0.8333, 0.8333, 0.4977], ["C", 0.6667, 1.0, 0.4977], ["C", 0.8333, 0.3333, 0.4977], ["C", 0.0, 0.6667, 0.4977], ["C", 0.0, 0.1667, 0.4977], ["Si", 0.1667, 0.5, 0.4589], ["Si", 0.3333, 0.8333, 0.4589], ["Si", 0.1667, 1.0, 0.4589], ["Si", 0.3333, 0.3333, 0.4589], ["Si", 0.5, 0.6667, 0.4589], ["Si", 0.5, 0.1667, 0.4589], ["Si", 0.6667, 0.5, 0.4589], ["Si", 0.8333, 0.8333, 0.4589], ["Si", 0.6667, 1.0, 0.4589], ["Si", 0.8333, 0.3333, 0.4589], ["Si", 0.0, 0.6667, 0.4589], ["Si", 0.0, 0.1667, 0.4589], ["C", 0.1667, 0.6667, 0.4459], ["C", 0.3333, 0.0, 0.4459], ["C", 0.1667, 0.1667, 0.4459], ["C", 0.3333, 0.5, 0.4459], ["C", 0.5, 0.8333, 0.4459], ["C", 0.5, 0.3333, 0.4459], ["C", 0.6667, 0.6667, 0.4459], ["C", 0.8333, 0.0, 0.4459], ["C", 0.6667, 0.1667, 0.4459], ["C", 0.8333, 0.5, 0.4459], ["C", 0.0, 0.8333, 0.4459], ["C", 0.0, 0.3333, 0.4459], ["Si", 0.1667, 0.6667, 0.4072], ["Si", 0.3333, 0.0, 0.4072], ["Si", 0.1667, 0.1667, 0.4072], ["Si", 0.3333, 0.5, 0.4072], ["Si", 0.5, 0.8333, 0.4072], ["Si", 0.5, 0.3333, 0.4072], ["Si", 0.6667, 0.6667, 0.4072], ["Si", 0.8333, 0.0, 0.4072], ["Si", 0.6667, 0.1667, 0.4072], ["Si", 0.8333, 0.5, 0.4072], ["Si", 0.0, 0.8333, 0.4072], ["Si", 0.0, 0.3333, 0.4072], ["C", 1.0, 0.5, 0.3944], ["C", 0.1667, 0.8333, 0.3944], ["C", 0.0, 0.0, 0.3944], ["C", 0.1667, 0.3333, 0.3944], ["C", 0.3333, 0.6667, 0.3944], ["C", 0.3333, 0.1667, 0.3944], ["C", 0.5, 0.5, 0.3944], ["C", 0.6667, 0.8333, 0.3944], ["C", 0.5, 1.0, 0.3944], ["C", 0.6667, 0.3333, 0.3944], ["C", 0.8333, 0.6667, 0.3944], ["C", 0.8333, 0.1667, 0.3944], ["Si", 1.0, 0.5, 0.3556], ["Si", 0.1667, 0.8333, 0.3556], ["Si", 0.0, 0.0, 0.3556], ["Si", 0.1667, 0.3333, 0.3556], ["Si", 0.3333, 0.6667, 0.3556], ["Si", 0.3333, 0.1667, 0.3556], ["Si", 0.5, 0.5, 0.3556], ["Si", 0.6667, 0.8333, 0.3556], ["Si", 0.5, 1.0, 0.3556], ["Si", 0.6667, 0.3333, 0.3556], ["Si", 0.8333, 0.6667, 0.3556], ["Si", 0.8333, 0.1667, 0.3556], ["C", 0.1667, 0.6667, 0.3426], ["C", 0.3333, 0.0, 0.3426], ["C", 0.1667, 0.1667, 0.3426], ["C", 0.3333, 0.5, 0.3426], ["C", 0.5, 0.8333, 0.3426], ["C", 0.5, 0.3333, 0.3426], ["C", 0.6667, 0.6667, 0.3426], ["C", 0.8333, 0.0, 0.3426], ["C", 0.6667, 0.1667, 0.3426], ["C", 0.8333, 0.5, 0.3426], ["C", 0.0, 0.8333, 0.3426], ["C", 0.0, 0.3333, 0.3426], ["H", 0.1667, 0.6667, 0.3207], ["H", 0.3333, 0.0, 0.3207], ["H", 0.1667, 0.1667, 0.3207], ["H", 0.3333, 0.5, 0.3207], ["H", 0.5, 0.8333, 0.3207], ["H", 0.5, 0.3333, 0.3207], ["H", 0.6667, 0.6667, 0.3207], ["H", 0.8333, 0.0, 0.3207], ["H", 0.6667, 0.1667, 0.3207], ["H", 0.8333, 0.5, 0.3207], ["H", 0.0, 0.8333, 0.3207], ["H", 0.0, 0.3333, 0.3207], ["Si", 0.007, 0.504, 0.9977], ["Si", 0.1606, 0.8378, 0.0001], ["Si", 0.996, 0.0019, 0.0006], ["Si", 0.1746, 0.337, 0.9988], ["Si", 0.3377, 0.6669, 0.9998], ["Si", 0.3304, 0.166, 0.0103], ["Si", 0.4996, 0.5, 0.9986], ["Si", 0.6673, 0.8387, 0.9991], ["Si", 0.4914, 0.9972, 0.9996], ["Si", 0.6628, 0.3265, 0.9982], ["Si", 0.8302, 0.6668, 0.9981], ["Si", 0.834, 0.1702, 0.9991], ["C", 0.1692, 0.6718, 0.0118], ["C", 0.3286, 0.9985, 0.0143], ["C", 0.1641, 0.1671, 0.0139], ["C", 0.3359, 0.501, 0.0131], ["C", 0.4997, 0.8353, 0.0129], ["C", 0.5001, 0.3335, 0.0129], ["C", 0.6656, 0.6678, 0.0117], ["C", 0.8325, 0.0035, 0.0131], ["C", 0.6632, 0.1639, 0.0123], ["C", 0.8328, 0.4984, 0.0104], ["C", 0.9947, 0.8333, 0.0128], ["C", 0.0044, 0.3366, 0.0115], ["Si", 0.1666, 0.6671, 0.0509], ["Si", 0.3325, 0.9984, 0.053], ["Si", 0.165, 0.1667, 0.0529], ["Si", 0.3339, 0.5008, 0.0513], ["Si", 0.5006, 0.8338, 0.0513], ["Si", 0.5012, 0.3344, 0.0524], ["Si", 0.6663, 0.6673, 0.0508], ["Si", 0.8324, 0.0, 0.0514], ["Si", 0.6666, 0.1658, 0.051], ["Si", 0.8336, 0.4993, 0.0503], ["Si", 0.9979, 0.8323, 0.0514], ["Si", 0.0011, 0.3346, 0.0507], ["C", 0.1667, 0.5, 0.0645], ["C", 0.3333, 0.8333, 0.0645], ["C", 0.1667, 1.0, 0.0645], ["C", 0.3333, 0.3333, 0.0645], ["C", 0.5, 0.6667, 0.0645], ["C", 0.5, 0.1667, 0.0645], ["C", 0.6667, 0.5, 0.0645], ["C", 0.8333, 0.8333, 0.0645], ["C", 0.6667, 1.0, 0.0645], ["C", 0.8333, 0.3333, 0.0645], ["C", 0.0, 0.6667, 0.0645], ["C", 0.0, 0.1667, 0.0645], ["Si", 0.1667, 0.5, 0.1033], ["Si", 0.3333, 0.8333, 0.1033], ["Si", 0.1667, 1.0, 0.1033], ["Si", 0.3333, 0.3333, 0.1033], ["Si", 0.5, 0.6667, 0.1033], ["Si", 0.5, 0.1667, 0.1033], ["Si", 0.6667, 0.5, 0.1033], ["Si", 0.8333, 0.8333, 0.1033], ["Si", 0.6667, 1.0, 0.1033], ["Si", 0.8333, 0.3333, 0.1033], ["Si", 0.0, 0.6667, 0.1033], ["Si", 0.0, 0.1667, 0.1033], ["C", 0.1667, 0.6667, 0.1162], ["C", 0.3333, 0.0, 0.1162], ["C", 0.1667, 0.1667, 0.1162], ["C", 0.3333, 0.5, 0.1162], ["C", 0.5, 0.8333, 0.1162], ["C", 0.5, 0.3333, 0.1162], ["C", 0.6667, 0.6667, 0.1162], ["C", 0.8333, 0.0, 0.1162], ["C", 0.6667, 0.1667, 0.1162], ["C", 0.8333, 0.5, 0.1162], ["C", 0.0, 0.8333, 0.1162], ["C", 0.0, 0.3333, 0.1162], ["Si", 0.1667, 0.6667, 0.155], ["Si", 0.3333, 0.0, 0.155], ["Si", 0.1667, 0.1667, 0.155], ["Si", 0.3333, 0.5, 0.155], ["Si", 0.5, 0.8333, 0.155], ["Si", 0.5, 0.3333, 0.155], ["Si", 0.6667, 0.6667, 0.155], ["Si", 0.8333, 0.0, 0.155], ["Si", 0.6667, 0.1667, 0.155], ["Si", 0.8333, 0.5, 0.155], ["Si", 0.0, 0.8333, 0.155], ["Si", 0.0, 0.3333, 0.155], ["C", 1.0, 0.5, 0.1678], ["C", 0.1667, 0.8333, 0.1678], ["C", 0.0, 0.0, 0.1678], ["C", 0.1667, 0.3333, 0.1678], ["C", 0.3333, 0.6667, 0.1678], ["C", 0.3333, 0.1667, 0.1678], ["C", 0.5, 0.5, 0.1678], ["C", 0.6667, 0.8333, 0.1678], ["C", 0.5, 1.0, 0.1678], ["C", 0.6667, 0.3333, 0.1678], ["C", 0.8333, 0.6667, 0.1678], ["C", 0.8333, 0.1667, 0.1678], ["Si", 1.0, 0.5, 0.2066], ["Si", 0.1667, 0.8333, 0.2066], ["Si", 0.0, 0.0, 0.2066], ["Si", 0.1667, 0.3333, 0.2066], ["Si", 0.3333, 0.6667, 0.2066], ["Si", 0.3333, 0.1667, 0.2066], ["Si", 0.5, 0.5, 0.2066], ["Si", 0.6667, 0.8333, 0.2066], ["Si", 0.5, 1.0, 0.2066], ["Si", 0.6667, 0.3333, 0.2066], ["Si", 0.8333, 0.6667, 0.2066], ["Si", 0.8333, 0.1667, 0.2066], ["C", 0.1667, 0.6667, 0.2195], ["C", 0.3333, 0.0, 0.2195], ["C", 0.1667, 0.1667, 0.2195], ["C", 0.3333, 0.5, 0.2195], ["C", 0.5, 0.8333, 0.2195], ["C", 0.5, 0.3333, 0.2195], ["C", 0.6667, 0.6667, 0.2195], ["C", 0.8333, 0.0, 0.2195], ["C", 0.6667, 0.1667, 0.2195], ["C", 0.8333, 0.5, 0.2195], ["C", 0.0, 0.8333, 0.2195], ["C", 0.0, 0.3333, 0.2195], ["H", 0.1667, 0.6667, 0.2415], ["H", 0.3333, 0.0, 0.2415], ["H", 0.1667, 0.1667, 0.2415], ["H", 0.3333, 0.5, 0.2415], ["H", 0.5, 0.8333, 0.2415], ["H", 0.5, 0.3333, 0.2415], ["H", 0.6667, 0.6667, 0.2415], ["H", 0.8333, 0.0, 0.2415], ["H", 0.6667, 0.1667, 0.2415], ["H", 0.8333, 0.5, 0.2415], ["H", 0.0, 0.8333, 0.2415], ["H", 0.0, 0.3333, 0.2415], ["Y", 0.2852, 0.6639, 0.7444], ["O", 0.7946, 0.1739, 0.6516], ["O", 0.6195, 0.2643, 0.8319], ["Sr", 0.0612, 0.0015, 0.8102], ["Y", 0.992, 0.8369, 0.6232], ["Sr", 0.8969, 0.0455, 0.683], ["Y", 0.377, 0.8213, 0.8696], ["O", 0.1672, 0.8385, 0.5969], ["O", 0.4865, 0.8252, 0.7651], ["O", 0.332, 0.0021, 0.7992], ["O", 0.142, 0.078, 0.9137], ["O", 0.9281, 0.6034, 0.7129], ["O", 0.83, 0.5581, 0.7675], ["O", 0.7703, 0.1675, 0.8966], ["O", 0.3056, 0.2196, 0.7666], ["O", 0.156, 0.8562, 0.9666], ["Y", 0.3609, 0.0561, 0.7524], ["Sr", 0.9885, 0.8078, 0.8727], ["Y", 0.6983, 0.8929, 0.7462], ["O", 0.3464, 0.6626, 0.9666], ["O", 0.9106, 0.9561, 0.7671], ["Sr", 0.5374, 0.6662, 0.9357], ["O", 0.8347, 0.673, 0.9643], ["Sr", 0.5675, 0.0282, 0.8029], ["O", 0.2734, 0.247, 0.835], ["Sr", 0.1134, 0.2841, 0.7541], ["Y", 0.371, 0.0303, 0.627], ["O", 0.1334, 0.2805, 0.664], ["Sr", 0.2036, 0.6786, 0.6285], ["O", 0.9895, 0.4838, 0.5976], ["Y", 0.7607, 0.6282, 0.6911], ["O", 0.6719, 0.9676, 0.7083], ["O", 0.597, 0.9674, 0.8543], ["O", 0.984, 0.021, 0.8558], ["Sr", 0.1686, 0.7322, 0.8023], ["O", 0.4893, 0.2293, 0.6499], ["Y", 0.9368, 0.7691, 0.746], ["O", 0.595, 0.2007, 0.764], ["O", 0.803, 0.8441, 0.9048], ["Y", 0.2223, 0.7293, 0.9422], ["O", 0.5186, 0.5441, 0.6623], ["O", 0.2784, 0.668, 0.8389], ["Sr", 0.3187, 0.4943, 0.8172], ["O", 0.0023, 0.0178, 0.9676], ["Y", 0.796, 0.3957, 0.7373], ["Sr", 0.3874, 0.3017, 0.6892], ["Sr", 0.3407, 0.3378, 0.6268], ["O", 0.199, 0.3258, 0.9665], ["O", 0.8286, 0.6431, 0.6486], ["Sr", 0.3946, 0.2351, 0.9466], ["O", 0.8283, 0.6605, 0.5958], ["O", 0.5017, 0.4816, 0.9657], ["O", 0.5111, 0.0128, 0.5953], ["O", 0.9677, 0.8685, 0.7038], ["Sr", 0.7651, 0.5269, 0.8131], ["O", 0.1651, 0.3326, 0.5961], ["O", 0.9798, 0.7518, 0.8256], ["O", 0.4838, 0.2715, 0.897], ["O", 0.2952, 0.4691, 0.7244], ["Y", 0.7973, 0.9966, 0.8761], ["O", 0.9979, 0.0016, 0.5972], ["Y", 0.1584, 0.8373, 0.6956], ["O", 0.6914, 0.7031, 0.7302], ["Y", 0.0009, 0.2975, 0.6271], ["Sr", 0.5187, 0.4739, 0.7512], ["O", 0.4039, 0.7817, 0.9118], ["O", 0.1687, 0.8879, 0.6515], ["Y", 0.4285, 0.2454, 0.8073], ["Sr", 0.6353, 0.0232, 0.9389], ["Y", 0.2686, 0.1572, 0.8768], ["O", 0.3428, 0.0529, 0.7077], ["O", 0.6399, 0.3093, 0.9651], ["Sr", 0.7823, 0.4156, 0.6306], ["Sr", 0.8293, 0.4772, 0.9373], ["O", 0.2505, 0.685, 0.6987], ["Y", 0.9797, 0.8621, 0.9377], ["O", 0.3408, 0.0046, 0.8684], ["O", 0.9479, 0.3165, 0.7229], ["Y", 0.1068, 0.4431, 0.6911], ["Y", 0.651, 0.6606, 0.6257], ["O", 0.5155, 0.4929, 0.5954], ["O", 0.6278, 0.3984, 0.7109], ["O", 0.7361, 0.8596, 0.6511], ["Y", 0.5901, 0.1746, 0.8721], ["O", 0.6689, 0.827, 0.5952], ["O", 0.0368, 0.7095, 0.9145], ["Y", 0.6663, 0.9872, 0.6241], ["O", 0.6697, 0.8513, 0.9659], ["O", 0.0241, 0.4748, 0.653], ["Sr", 0.5889, 0.1234, 0.6853], ["O", 0.0289, 0.5214, 0.964], ["O", 0.8264, 0.1676, 0.5956], ["Sr", 0.0197, 0.2062, 0.9366], ["O", 0.3382, 0.1636, 0.5958], ["O", 0.8349, 0.1787, 0.9659], ["O", 0.1853, 0.5152, 0.7784], ["O", 0.1745, 0.8153, 0.7491], ["O", 0.3514, 0.665, 0.5968], ["Sr", 0.503, 0.7528, 0.6818], ["O", 0.4713, 0.919, 0.6506], ["O", 0.4522, 0.9877, 0.9672], ["O", 0.5289, 0.4807, 0.8009]]}, "definitions": "The barrier for holes is the channel's valence edge less the insulator's, and that for electrons is the insulator's conduction edge less the channel's. By our own rule, the glass's valence edge passes over one filled level for every 20 anions, which in oxides usually puts it 0.2 to 0.7 eV under the highest, and with nitrogen can put it further. Its conduction edge passes over up to as many empty levels that are spread over fewer than ten atoms.", "run_times": ["r²SCAN and HSE06 on the channel's crystal (8 atoms): 8 s on 16 vCPUs (Intel Xeon).", "melt, quench and vibrations of the glass with PET-MAD, 6 runs (99 atoms): 1,031 to 2,502 s each on 4 vCPUs (AMD EPYC).", "r²SCAN relaxation of the glass in the DFT code, 6 runs (99 atoms): 324 to 626 s each on 16 vCPUs (AMD EPYC, Intel Xeon).", "levels of the glass in the DFT code, once with HSE06 and twice with dielectric-dependent PBE0, 6 runs (99 atoms): 222 to 485 s each on 16 vCPUs (AMD EPYC, Intel Xeon).", "melt and quench of the insulator on the channel with PET-MAD, 10 runs (270 atoms): 1,021 to 1,315 s each on 16 vCPUs (AMD EPYC).", "r²SCAN relaxation of the stack in the DFT code, 10 runs (366 atoms): 287 to 1,108 s each on 16 vCPUs (Intel Xeon)."]}